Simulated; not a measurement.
{"step": "RuOF4* → RuF4* + O*", "covered_by": "C2H5*, 5 in the cell, or 4.9 a nm²", "face": "Ru(0001)", "about": "Part of a network of reactions for the thermal atomic layer deposition of Ru on itself. The slab was cut from the crystal at rev-vdW-DF2's lattice (a = 2.711, c = 4.276 Å), and is 6.4 Å thick, with its lowest 50% of atoms held. In rev-vdW-DF2's tests of this slab with Cl, CO and an adatom, a finer k-mesh than the energies' moved an energy of adsorption by up to 0.01 eV (0.5%), a wider cell (where the site was the same) by 0.01 eV (0.6%), and more held layers by 0.07 eV (3.3%), where the percentages are of those energies' mean size.", "method": "Plane-wave PAW DFT in our DFT code. rev-vdW-DF2 made the structures and vibrations, from starts that learned potentials proposed, and r²SCAN+rVV10, optB88-vdW and RPBE are single points on those structures. optB88-vdW is close kin to rev-vdW-DF2, so their agreement shows little. RPBE has no dispersion, so it binds large fragments too weakly, to the slab and to each other. A star marks what is adsorbed. Energies are electronic, with no zero-point energy unless they say so. PET-MAD ran with D3 dispersion. The slab is Ru64, with its lowest 32 atoms held, in a cell of 1.02 nm² by 25 Å, with a dipole correction. Its k-mesh is 2×2 shifted for structures and 3×3 shifted for energies, which are extrapolated from a Gaussian smearing of 0.2 eV. Each energy had a search for lower electronic states. rev-vdW-DF2's also tested for a magnet, and the other methods have spin only where it found one. In a bond or a structure the slab's atoms are marked (s) and the layer's (l), and z is from the slab's highest atom under the layer alone. Atoms count as bonded within 1.22 times the sum of their covalent radii plus 0.1 Å, and hollows of different stacking aren't told apart. Wavenumbers are with the slab held still, so by the reduced mass the stretch of a bond to one of its atoms is too low, by up to about half where that atom is much the lighter. The layer is held still too, so the stretch of a heavy atom's bond to one of its light atoms can be several times too low. The layer's copies are spectators, and whatever the equation names is added to them. Every structure has that same count, which stay whole on the slab but are arranged anew, and its energy is taken against the layer alone, as its own search arranged it, which needn't be the lowest way. What is added can squeeze the spectators into the rest of a small cell, which can cost more than on a wide face at this coverage. Only a metal atom that is added, bare or in a complex, may bond to spectators, and not if one of its ligands is their like. Any other bond to one counts as another species, and so as another step. Whether such a layer would form, or last at a process's temperature, isn't tested here. Each reactant and product is at its lowest found, in a cell of its own with the whole layer. But RuOF4* was sought by landing the free molecule, so a lower form may lie behind a barrier. A path may pass through such a form, and the values still count from the given one.", "the_layer_alone_in_rev-vdW-DF2": {"copies_by_their_bonds": {"C to 3 Ru; H to 1 Ru": 2, "C to 2 Ru": 1, "C to 3 Ru; H to 1 Ru (×2)": 1, "C to 1 Ru": 1}}, "search": "The learned potential PET-MAD began 18 scans and 40 guesses with the bonds half made, tried tops in 80 further arrangements of the spectators, and refined the lowest. DFT tried 3 of its lowest paths, and a lower one may exist. Moves between sites, of the spectators too, are taken to be faster than the step.", "known_errors": ["Against 15 barriers of small molecules on Ru, Rh, Ir and NiAl, derived from measurements (three are those of functionals that match molecular beams, one of them RPBE), the mean absolute error was 0.41 eV (46% of the mean size) in rev-vdW-DF2, 0.50 (55%) in r²SCAN+rVV10, 0.35 (39%) in optB88-vdW and 0.16 (18%) in RPBE. On average rev-vdW-DF2 put the 7 from the gas 0.56 eV (77%) too low, the 5 splittings on the surface 0.29 eV (31%) too low and the 3 recombinations 0.28 eV (22%) too high. In rev-vdW-DF2, 29 differences between them of over 0.2 eV (0.87 on average) were 58% off, and 86% had the right sign. So rev-vdW-DF2 missed our pass mark (0.2 eV and 25%, with differences under 50% off and 85% right in sign). RPBE met it. Trends between faces are barely tested. No measured case had a halogen, a precursor or a large ligand, or was on Mo or a silicide.", "In all 26 whole reactions that were checked against tabulated enthalpies (of metal halides, carbonyls and RuO₄), all four methods put the way from the gaseous precursor to the film too far uphill, by a mean 1.6 to 1.9 eV a molecule (47% to 57% of the mean size). Their spread doesn't show this error, and how it's shared among the steps is unknown.", "That check is of clean faces. Among spectators only two values were checked, water's binding among O on Ru and CO's barrier to burning among O on Rh (with 0.44 of a layer, against the measured 0.5), and the mean absolute error was 0.18 eV (20% of the mean size) in rev-vdW-DF2, 0.33 (37%) in r²SCAN+rVV10, 0.18 (21%) in optB88-vdW and 0.27 (30%) in RPBE. These are too few for a pass.", "A lower arrangement may exist. A fragment that is no step's reactant has seldom had such a start.", "Of 161 random states and tops on covered faces, a search twice as long from another seed found one lower by over 0.1 eV for 29 (18%), by 1.12 eV at most, and only a higher one for 25. It found one for 1 of the 2 that had none.", "In 14 random cases with no spin in the narrower cells, VASP's r²SCAN+rVV10 gave the saddles' heights over their two ends within 0.008 eV of this program's on average (1.0% of their mean size), and 0.04 eV at worst."], "outcome": "The top is a saddle that was converged on DFT's forces, with a negative curvature along its mode. DFT relaxations from its two sides gave the structures before and after it. Those could stop at 0.05 eV/Å, so either may be a shelf and no true minimum.", "top_above_the_reactants_eV": {"covered": {"rev-vdW-DF2": 0.23, "r²SCAN+rVV10": 0.24, "optB88-vdW": 0.21, "RPBE": 0.21, "range": "0.03 eV, 13% of their mean size (0.03 eV without RPBE)"}, "clean": {"rev-vdW-DF2": 0.06, "r²SCAN+rVV10": 0.02, "optB88-vdW": 0.05, "RPBE": 0.04}}, "top_above_the_free_molecule_eV": {"covered": {"rev-vdW-DF2": -4.48, "r²SCAN+rVV10": -5.36, "optB88-vdW": -4.73, "RPBE": -2.16, "range": "3.20 eV, 77% of their mean size (0.88 eV without RPBE)", "signs": "agree"}, "clean": {"rev-vdW-DF2": -4.55, "r²SCAN+rVV10": -5.38, "optB88-vdW": -4.64, "RPBE": -2.94}}, "rise_of_the_top_from_the_clean_face_eV": {"rev-vdW-DF2": 0.07, "r²SCAN+rVV10": 0.02, "optB88-vdW": -0.09, "RPBE": 0.78, "range": "0.87 eV, 362% of their mean size (0.16 eV without RPBE)", "signs": "differ"}, "rates": {"about": "By transition-state theory, at kT/h over the highest in free energy of the top and the two sides, with no tunnelling, diffusion or count of equivalent paths. Where two fragments meet, a constant is per site, and is to be multiplied by both coverages. The adsorbate's atoms vibrate harmonically on a rigid slab, with imaginary modes and those under 50 cm⁻¹ raised to that, which understates the entropy of what is loosely bound. They leave out the layer's own vibrations and the entropy of its arrangements. The products apart have no energy here, so no rise to them is counted.", "°C": [200, 300, 400], "forward": {"rev-vdW-DF2_zero_point_change_to_the_top_eV": -0.01, "rev-vdW-DF2_prefactor_over_the_top_at_300_°C_per_s": "4.1e+12", "log10_rate_constant_per_s": {"rev-vdW-DF2": [10.2, 10.7, 11.0], "r²SCAN+rVV10": [10.1, 10.6, 10.9], "optB88-vdW": [10.4, 10.8, 11.1], "RPBE": [10.4, 10.8, 11.1], "range": [0.3, 0.2, 0.2], "range_without_RPBE": [0.3, 0.2, 0.2]}}, "from_the_gas": {"about": "Of an ideal gas that is trapped at every collision, and then either leaves or takes this step, on 15 sites a nm². It assumes a free way to where the path begins, which may be a ready hole in the layer, so the real chance may be orders of magnitude lower.", "collisions_per_site_and_s_at_10_Pa": [5800.0, 5300.0, 4900.0], "log10_chance_per_collision_if_the_way_in_is_free": {"rev-vdW-DF2": [0.0, 0.0, 0.0], "r²SCAN+rVV10": [0.0, 0.0, 0.0], "optB88-vdW": [0.0, 0.0, 0.0], "RPBE": [0.0, 0.0, 0.0], "range": [0.0, 0.0, 0.0], "range_without_RPBE": [0.0, 0.0, 0.0]}}}, "in_rev-vdW-DF2": {"apart": {"RuOF4*": "Ru to 3 Ru; F to 1 Ru (×3); O to 3 Ru", "O*": "O to 3 Ru"}, "along_the_path": {"before": {"eV_against_the_top_on_the_structures_mesh": -0.24, "parting_Ru1–O6_Å": 2.14, "bonded": "Ru to 3 Ru; F to 1 Ru (×3); O to 3 Ru"}, "top": {"eV_against_the_top_on_the_structures_mesh": 0.0, "parting_Ru1–O6_Å": 2.75, "bonded": "Ru to 2 Ru; F to 1 Ru (×3); O to 3 Ru"}, "after": {"eV_against_the_top_on_the_structures_mesh": -0.03, "parting_Ru1–O6_Å": 2.96, "bonded": "Ru to 2 Ru; F to 1 Ru (×3); O to 3 Ru"}}, "at_the_top": {"bonds_to_the_slab_Å": {"Ru1–Ru(s)": [2.43, 2.66], "F2–Ru(s)": [2.11], "F3–Ru(s)": [2.15], "F5–Ru(s)": [2.15], "O6–Ru(s)": [2.0, 2.01, 2.01]}, "own_bonds_Å": {"Ru1–F2": 1.97, "Ru1–F3": 2.06, "Ru1–F4": 1.92, "Ru1–F5": 2.05}, "bader_charge_e": -2.07, "bader_charges_e": {"Ru1": 1.26, "F2": -0.6, "F3": -0.64, "F4": -0.6, "F5": -0.64, "O6": -0.85}, "work_function_eV": {"the_layer_alone": 3.69, "with_it": 4.75}, "wavenumbers_cm-1": "8 78 103 129 164 181 203 243 282 290 317 394 398 409 420 480 510 557", "to_the_nearest_spectators_Å": ["F5–H(l) 2.20", "F2–H(l) 2.21", "F3–H(l) 2.46"], "structure_Å": "Ru1 0.00 0.00 2.13; F2 0.98 1.70 2.12; F3 -1.85 0.91 2.05; F4 -0.64 -0.93 3.69; F5 1.88 -0.82 2.12; O6 -0.61 -2.51 1.20; Ru(s) -0.63 -0.92 -0.03; Ru(s) 0.71 1.47 0.04; Ru(s) -1.97 1.40 -0.04; Ru(s) 2.14 -0.89 -0.02; Ru(s) -2.04 -3.30 0.02; Ru(s) 0.80 -3.32 0.03; H(l) 1.09 -2.56 3.20; H(l) 2.85 2.63 2.85; H(l) -3.72 -0.68 1.84"}}, "doubts": ["The barrier to getting through the layer from the gas has no estimate here, and may be what limits this step.", "Some of these results are doubtful; see the notes after them."], "notes_on_the_results": {"doubts": ["On a rigid slab the saddle has no imaginary mode, so its lowest one is left out of the rates."]}, "run_times": ["a search for a fragment's layers with the learned potential PET-MAD (141 atoms): 2,943 s on 16 vCPUs (AMD EPYC).", "anneals by molecular dynamics, and relaxations with a learned potential, and not DFT (99 atoms): 108 s on one shared H100.", "relaxations with a learned potential, and not DFT (99 atoms): 2 s on one shared H100.", "rev-vdW-DF2 relaxation of a slab in our DFT code, 5 runs (99 atoms): 84 to 333 s each on 16 vCPUs (AMD EPYC).", "rev-vdW-DF2 single point on a slab in our DFT code, with a search for lower electronic states, 3 runs (99 to 105 atoms): 53 to 1,074 s each on 16 vCPUs (AMD EPYC, Intel Xeon).", "a search for a fragment's poses with the learned potential PET-MAD (70 atoms): 624 s on 16 vCPUs (AMD EPYC).", "a search for a step's saddles with the learned potential PET-MAD, 2 runs (70 to 105 atoms): 1,238 to 1,274 s each on 16 vCPUs (AMD EPYC).", "a search for a fragment's poses among spectators with the learned potential PET-MAD (105 atoms): 1,354 s on 16 vCPUs (Intel Xeon).", "rev-vdW-DF2 search for a saddle and its ends in our DFT code, with the learned potential PET-MAD choosing the steps (105 atoms): 733 s on 16 vCPUs (AMD EPYC).", "r²SCAN+rVV10 single point on a slab in our DFT code, with a search for lower electronic states, 2 runs (99 to 105 atoms): 129 to 917 s each on 16 vCPUs (AMD EPYC, Intel Xeon).", "optB88-vdW single point on a slab in our DFT code, with a search for lower electronic states, 2 runs (99 to 105 atoms): 46 to 89 s each on 16 vCPUs (AMD EPYC, Intel Xeon).", "RPBE single point on a slab in our DFT code, with a search for lower electronic states, 2 runs (99 to 105 atoms): 39 to 46 s each on 16 vCPUs (AMD EPYC).", "rev-vdW-DF2 force constants of an adsorbate by finite differences in our DFT code (105 atoms): 1,764 s on 16 vCPUs (Intel Xeon)."]}